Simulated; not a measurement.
{"formula": "MgSnN2", "space_group": "I-42d", "property": "point defect", "of": {"defect": "C on N's site"}, "method": {"name": "HSE06 supercell at one k-point, with the atoms held where r²SCAN left them after a search in PBEsol, and corrected for its size", "program": "VASP 6.6.1, with our DFT code for the band gap and the permittivities, and pydefect 0.10.1 for the correction"}, "notes": ["Charges from +1 to −1 were calculated, in a supercell of 64 atoms whose images lie 9.7 Å apart. There, at one mean-value k-point, away from Γ, VASP relaxed ten defect structures with PBEsol, and then, with r²SCAN, the best at each charge that the defect held. A relaxation stops, often at its first step in the second functional, once it is predicted to gain under 4 meV more in the first or 8 meV in the second, and that gain is counted. One that runs out of steps may have up to 50 meV left. The size correction (after Kumagai and Oba) uses a static permittivity of 9.3 to 10.2 by axis.", "VASP then ran HSE06 on three of the defect's structures and on the perfect cell, with the atoms held. Those are the states that were stable in r²SCAN or might become so, and the hybrid hasn't tested any other charge. The valence-band top is the perfect cell's highest level, moved by r²SCAN's step from its k-point to the true top, and the gap of 2.2 eV is HSE06's by our DFT code. These values leave out spin–orbit coupling, which hardly changes the ground state's gap.", "Each charge's spin was chosen at a k-point that splits degenerate levels, and in PBEsol unless another came close there, so a higher one may be the true one. Only the nearest neighbours are listed, so longer bonds may be left out.", "The remaining notes are on the crystal's structure and ground state.", "The gap in r²SCAN is typically 20 to 30% too narrow, by our tests."], "structure": {"cell": {"a": 4.83, "c": 9.564}, "sites": [["Mg", "4a", 0, 0, 0], ["Sn", "4b", 0, 0, 0.5], ["N", "8d", 0.254, 0.25, 0.125]], "relaxed_in": "r²SCAN", "starting_structure": "a calculated one from the Open Quantum Materials Database"}, "values": {"host_band_gap_eV": 2.18, "stable_charges": [1, 0, -1], "transition_levels": [{"charges": "+1/0", "above_valence_band_eV": 0.44, "below_conduction_band_eV": 1.74}, {"charges": "0/-1", "above_valence_band_eV": 1.7, "below_conduction_band_eV": 0.48}]}, "ground_state": {"method": "r²SCAN", "program": "our DFT code", "energy_above_hull_meV_per_atom": 21, "magnetic_order": "none"}, "notes_on_the_results": {"notes": ["As the Fermi level rises through the gap, the defect's charge goes from +1 to 0, then −1. (+1/0) lies 0.44 eV above the valence-band top and 1.74 eV below the conduction-band bottom. (0/−1) lies 1.70 eV above the valence-band top and 0.48 eV below the conduction-band bottom.", "Counting from the valence-band top, the study from r²SCAN's energies, in the same gap, has (+1/0) at 0.60 eV; (0/−1) at 1.78 eV.", "At a charge of −1, it has 2 Sn at 2.07 Å and 2 Mg at 2.11 Å, where N had 2 Sn at 2.07 Å and 2 Mg at 2.10 Å. At a charge of 0, with one unpaired electron and 63% of the atoms' spin on one C, it has 2 Sn at 2.11 Å and 2 Mg at 2.19 Å, where N had 2 Sn at 2.07 Å and 2 Mg at 2.10 Å. At a charge of +1, with two unpaired electrons and 56% of the atoms' spin on one C, it has 2 Sn at 2.16 Å and 2 Mg at 2.27 Å, where N had 2 Sn at 2.07 Å and 2 Mg at 2.10 Å.", "The remaining notes are on the crystal's structure and ground state.", "The crystal lies 21 meV per atom above another structure of this formula, one from the Materials Project in space group Pna2_1."], "on_the_method": {"known_error": "Only two deep acceptors' levels were checked, which were 0.06 and 0.13 eV deeper than measured."}}, "run_times": {"this_property": ["Our DFT code, HSE06 single point (8 atoms, 147 k-points): 7.6 min on 16 vCPUs (AMD EPYC).", "Our DFT code, r²SCAN single point with band energies (8 atoms, 6×6×6 k-mesh, bands at 4 k-points): 8 s on 4 vCPUs (AMD EPYC).", "Our DFT code, r²SCAN DFPT Γ-point phonons, permittivity and Born charges with their ground state (8 atoms, 200 k-points, further k-points of its own for the field's response): 28 s on 16 vCPUs (AMD EPYC).", "pydefect, finite-size charge corrections, 12 runs: 2 to 3 s each on 4 vCPUs, summing to 27 s.", "Its runs, timed or not, include those on the perfect crystal, and the semilocal search for the defect's structures."]}}